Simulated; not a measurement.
{"formula": "CdMnH2Cl8", "space_group": "C2/m", "property": "effective masses", "method": {"name": "r²SCAN+U+rVV10 without spin–orbit coupling or phonons, as the bare bands' conductivity masses, averaged over each edge's carriers at 300 K", "program": "The DFT code and BoltzTraP2 26.3.1"}, "notes": ["A carrier's mass is the harmonic mean over directions.", "The distance to the next band is the least at one k-point, among the states within 0.1 eV of the edge.", "A density-of-states mass is that of one band with both spins which would hold as many carriers.", "The moments are held in their order, which a real crystal may have lost at 300 K. Another order, even of nearly the same energy, can halve or double a heavy mass.", "Values are capped at 50 mₑ. A heavier mass is only rough, and the interpolation's noise can make it far too light.", "These masses can depend strongly on the U, and with the same U two codes differed by a quarter in one of our tests. Real carriers in such a crystal may hop as small polarons, which are left out.", "Coordinates of k are in the reciprocal axes of the conventional cell.", "The remaining notes are on the crystal's structure and ground state.", "In our tests on five chlorides and bromides, the gap in r²SCAN with a U was up to 1.5 eV too narrow.", "r²SCAN+U+rVV10 can choose the wrong magnetic order, or give one to a crystal that really has none."], "caution": "Some of these results are doubtful; see the notes after them.", "values": {"electron_mass_mₑ": 4.0, "electron_masses_by_direction_mₑ": {"along c": 2.3, "along b": 3.4, "normal to the bc plane": 36}, "electron_density_of_states_mass_mₑ": 3.9, "effective_density_of_conduction_states_at_300_K_per_cm3": 2e+20, "conduction_bottom_at": "zone-boundary point k = (0.5, 0.5, −0.5)", "distance_to_the_next_conduction_band_of_its_spin_eV": 0.39, "distance_to_the_conduction_bottom_of_the_other_spin_eV": 1.7, "hole_mass_mₑ": 5.2, "hole_masses_by_direction_mₑ": {"along b": 2.3, "along a": 8.3, "along c": "over 50"}, "hole_density_of_states_mass_mₑ": 7.5, "effective_density_of_valence_states_at_300_K_per_cm3": 5.1e+20, "valence_top_at": "near k = (0.54, 0, 0.2)", "distance_to_the_next_valence_band_of_its_spin_eV": 0.01, "distance_to_the_valence_top_of_the_other_spin_eV": 0.03}, "structure": {"cell": {"a": 9.789, "b": 7.458, "c": 7.168, "beta": 91.61}, "sites": [["Cd", "2a", 0, 0, 0], ["Mn", "2c", 0, 0, 0.5], ["H", "4i", 0.2653, 0, 0.7914], ["Cl", "4i", 0.2322, 0, 0.5164], ["Cl", "4i", 0.2768, 0, 0.979], ["Cl", "8j", 0.0038, 0.2225, 0.2769]], "relaxed_in": "r²SCAN+U+rVV10 (U = 1.7 eV on Mn)", "starting_structure": "a calculated one from the Alexandria database"}, "ground_state": {"method": "r²SCAN+U+rVV10", "program": "dft", "energy_above_hull_meV_per_atom": 35, "magnetic_order": "ferromagnetic", "kind_of_order_is_decided_in_this_method": false}, "notes_on_the_results": {"notes": ["Holes, whose edge lies at a point near k = (0.54, 0, 0.2): 2.27 mₑ along b, 8.29 along a and 60 along c, with a harmonic mean of 5.19. Their density-of-states mass, that of one band with both spins which would hold as many carriers as all their valleys do, is 7.49 mₑ. At the edge's own wavevector, the next band of its spin lies 0.42 eV lower. Among the states within 0.1 eV of the edge, that vertical distance falls to about 0.01 eV. The other spin's edge lies about 0.03 eV lower.", "HSE06 puts the valence top near k = (0.37, 0, −0.5), so the holes' masses may differ from these.", "The gap of these bands, 0.90 eV, is well under HSE06's, 1.86, but HSE06 can overstate the gaps of such compounds, so either may be the nearer.", "The remaining notes are on the crystal's structure and ground state.", "The crystal's relaxation moved far from the starting structure.", "The crystal's relaxation began in space group P-1 with 12 atoms in the primitive cell, and ended within 0.03 Å of the higher symmetry of space group C2/m.", "The magnetic order is undecided, since the lowest states are too close to rank with confidence.", "The gap depends on the order: in r²SCAN+U+rVV10 and on the same k-points, another state, with opposed spins and no net moment, has a gap that is 0.07 eV wider."], "on_the_method": {"known_error": "We have no test on magnets or on bands as narrow as its electrons' and holes', whose masses depend strongly on the functional and the U, and whose real carriers often hop as small polarons."}}, "run_times": {"this_property": ["r²SCAN+U+rVV10 single point with band energies, 6 runs (12 atoms, 144 k-points, spin-polarised): from 20 s (bands at 1 k-point) to 38 s (bands at 320 k-points) on 16 vCPUs (Intel Xeon), summing to 3.0 min.", "BoltzTraP2, band interpolation and Boltzmann transport (12 atoms, 11 bands, 639 irreducible k-points): 10 s on 4 vCPUs (Intel Xeon).", "Together these used 49 vCPU-minutes."]}}